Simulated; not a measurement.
{"material": "amorphous Si₀.₆Sr₀.₄O₀.₉₇N₀.₄₂ on InGaSb₂", "family": "amorphous insulators on silicon, germanium and other cubic channels", "design": {"channel": "InGaSb2", "host": "Si", "guest": "Sr", "share": 0.4, "nitrogen": 0.3}, "what": "one periodic stack of amorphous Si₀.₆Sr₀.₄O₀.₉₇N₀.₄₂ and InGaSb₂(001), with two interfaces", "formula": "Ga24In24Sr31N36O83Sb40Si47", "method": "A stack is periodic, with two abrupt interfaces on InGaSb₂(001), and has no native oxide, interlayer, hydrogen or fixed charge. Both of the channel's faces end in Ga and In. The insulator has just enough extra anions to take the electrons of the faces' cut bonds. The channel is an unstrained, ordered cell of eight atoms, and not a random alloy. The insulator was melted and quenched between the faces by the learned potential PET-MAD, with every mass set to 25 u, under restraints that keep the channel whole, its back bonds free of anions, the anions apart and the film unpolarised. Then r²SCAN relaxed it for up to about eight steps at one k-point, with the channel's inner planes held, and lined up the two sides by the potentials at their atoms. The insulator's edges are medians over 6 cells of the glass alone, which PET-MAD quenched and r²SCAN relaxed. They are from PBE0 with 1/ε∞ of exact exchange, in one snapshot of PET-MAD's zero-point and 300 K vibrations. The channel's edges are HSE06's at r²SCAN's lattice, with the valence edge raised as spin–orbit coupling raises r²SCAN's. The code is our DFT code, but for the channel's lattice and spin–orbit shift and the glass's ε∞, which are VASP's.", "check_against_measurements": {"summary": "This method failed its check, against internal photoemission from one group on 12 channels and photoemission from seven groups on silicon. Between channels, a change in the insulator's conduction edge over the channel's valence edge was 0.68 eV off (root mean square), where 0.5 was allowed and predicting no change gives 0.70. A change of insulator was 0.69 eV off for electrons, against 0.64, and 0.87 for holes, against 0.92. Without silica, both were about twice as far off as predicting no change. Against internal photoemission, the conduction edges of insulators other than silica lay 0.5 eV too low on silicon, on average, and 0.5 eV too high on germanium. Barriers for holes were 0.7 eV too high on average, and Al₂O₃'s and HfO₂'s on silicon 0.9 to 2.3 eV too high. Nine of the alloy channels weren't compared, SiGe among them. The channel's gap, which the barrier for electrons subtracts, is unchecked, as are the density, the permittivity and the bonds.", "properties": {}}, "caveats": ["The potential feels no long-range field, and it sets where the ions near the interface end up, and so the interface's dipole. Melting eight pairs again in r²SCAN moved their mean barriers by up to 0.7 eV, and the standard errors leave that out.", "A stack has a gap if r²SCAN gives it over 0.3 eV at its one k-point. The others are averaged in, and the mean is unsound if they are the majority.", "By our own rule, a cell is partly crystallised if its cations' strongest Bragg peak is over half a perfect crystal's. Glassy ones have 0.15 to 0.4 of it, and some lie between.", "The hybrid's gaps of these glasses can miss those of real films by about 2 eV either way. Silica's is 9.9 eV against a measured 8.9 (Afanas'ev and Stesmans, 2000)."], "caution": "Some of these results are doubtful; see the notes after them.", "this_stack": {"electron_barrier_ev": 3.428, "hole_barrier_ev": 2.275, "r2scan_gap_at_one_k_point_ev": 0.102}, "mean_of_all_stacks": {"electron_barrier_ev": 3.339, "hole_barrier_ev": 2.367, "percent_with_a_gap": 60.0}, "partly_crystallised": false, "strongest_bragg_peak_of_the_cations": 0.121, "mean_atom_of_the_channel_faces": {"bonds_to_insulator_anions": 1.875, "bonds_to_insulator_cations": 0.188, "bonds_along_the_face": 0.0, "share_with_under_four_bonds": 0.188}, "largest_force_left_ev_angstrom": 0.105, "quench_ps": 13.8, "structure_from_learned_potential": {"lattice_angstrom": [[12.697, 0.0, 0.0], [0.0, 12.697, 0.0], [0.0, 0.0, 35.744]], "sites_fractional": [["Ga", 0.972, 0.005, 0.4372], ["In", 0.307, 0.2618, 0.4663], ["Ga", 0.0549, 0.5171, 0.4319], ["In", 0.2377, 0.7217, 0.4435], ["Ga", 0.5379, 0.0112, 0.4424], ["In", 0.7081, 0.2233, 0.4291], ["Ga", 0.5867, 0.5143, 0.4588], ["In", 0.7209, 0.7295, 0.4388], ["Sb", 0.1403, 0.3518, 0.4013], ["Sb", 0.3781, 0.1229, 0.4067], ["Sb", 0.1066, 0.8694, 0.4028], ["Sb", 0.3924, 0.6189, 0.401], ["Sb", 0.6025, 0.3918, 0.399], ["Sb", 0.8804, 0.137, 0.3919], ["Sb", 0.6167, 0.875, 0.3933], ["Sb", 0.8884, 0.6224, 0.4005], ["Ga", 0.0108, 0.2618, 0.3537], ["In", 0.2465, 0.9993, 0.359], ["Ga", 0.9983, 0.7506, 0.3553], ["In", 0.251, 0.5014, 0.357], ["Ga", 0.4854, 0.2445, 0.3579], ["In", 0.7502, 0.9999, 0.3525], ["Ga", 0.4898, 0.7471, 0.355], ["In", 0.752, 0.5, 0.3559], ["Sb", 0.1164, 0.125, 0.3108], ["Sb", 0.3836, 0.375, 0.3108], ["Sb", 0.1164, 0.625, 0.3108], ["Sb", 0.3836, 0.875, 0.3108], ["Sb", 0.6164, 0.125, 0.3108], ["Sb", 0.8836, 0.375, 0.3108], ["Sb", 0.6164, 0.625, 0.3108], ["Sb", 0.8836, 0.875, 0.3108], ["Ga", 0.0, 0.0, 0.2664], ["In", 0.25, 0.25, 0.2664], ["Ga", 0.0, 0.5, 0.2664], ["In", 0.25, 0.75, 0.2664], ["Ga", 0.5, 0.0, 0.2664], ["In", 0.75, 0.25, 0.2664], ["Ga", 0.5, 0.5, 0.2664], ["In", 0.75, 0.75, 0.2664], ["Sb", 0.1164, 0.375, 0.222], ["Sb", 0.3836, 0.125, 0.222], ["Sb", 0.1164, 0.875, 0.222], ["Sb", 0.3836, 0.625, 0.222], ["Sb", 0.6164, 0.375, 0.222], ["Sb", 0.8836, 0.125, 0.222], ["Sb", 0.6164, 0.875, 0.222], ["Sb", 0.8836, 0.625, 0.222], ["Ga", 0.0, 0.25, 0.1776], ["In", 0.25, 0.0, 0.1776], ["Ga", 0.0, 0.75, 0.1776], ["In", 0.25, 0.5, 0.1776], ["Ga", 0.5, 0.25, 0.1776], ["In", 0.75, 0.0, 0.1776], ["Ga", 0.5, 0.75, 0.1776], ["In", 0.75, 0.5, 0.1776], ["Sb", 0.1164, 0.125, 0.1332], ["Sb", 0.3836, 0.375, 0.1332], ["Sb", 0.1164, 0.625, 0.1332], ["Sb", 0.3836, 0.875, 0.1332], ["Sb", 0.6164, 0.125, 0.1332], ["Sb", 0.8836, 0.375, 0.1332], ["Sb", 0.6164, 0.625, 0.1332], ["Sb", 0.8836, 0.875, 0.1332], ["Ga", 0.0067, 0.9962, 0.088], ["In", 0.2615, 0.2345, 0.0901], ["Ga", 0.996, 0.5075, 0.0913], ["In", 0.2489, 0.7529, 0.0847], ["Ga", 0.5049, 0.9961, 0.0867], ["In", 0.738, 0.2608, 0.0886], ["Ga", 0.5091, 0.4963, 0.0881], ["In", 0.7459, 0.7517, 0.0867], ["Sb", 0.123, 0.3747, 0.0538], ["Sb", 0.3862, 0.1129, 0.0426], ["Sb", 0.1208, 0.8936, 0.0349], ["Sb", 0.3997, 0.627, 0.044], ["Sb", 0.6184, 0.3793, 0.0379], ["Sb", 0.8837, 0.1314, 0.0478], ["Sb", 0.6229, 0.8816, 0.0347], ["Sb", 0.9042, 0.6471, 0.0474], ["Ga", 0.9767, 0.2874, 0.0129], ["In", 0.2337, 0.0426, 0.9869], ["Ga", 0.9822, 0.7971, 0.9881], ["In", 0.2971, 0.4533, 0.0129], ["Ga", 0.4778, 0.2479, 0.996], ["In", 0.7977, 0.9984, 0.9955], ["Ga", 0.4831, 0.7636, 0.9912], ["In", 0.7936, 0.4983, 0.0076], ["Sr", 0.8536, 0.1908, 0.8722], ["N", 0.3108, 0.1875, 0.6736], ["O", 0.8876, 0.0791, 0.7211], ["Si", 0.0525, 0.9903, 0.5637], ["O", 0.6264, 0.8853, 0.7582], ["N", 0.9336, 0.5734, 0.7365], ["O", 0.4345, 0.3954, 0.5564], ["Sr", 0.7658, 0.7571, 0.9311], ["N", 0.0913, 0.2538, 0.641], ["N", 0.1324, 0.8469, 0.8683], ["O", 0.8196, 0.7568, 0.5803], ["O", 0.2658, 0.0949, 0.5944], ["O", 0.7199, 0.0352, 0.8446], ["Si", 0.4842, 0.9788, 0.5254], ["Sr", 0.6041, 0.0298, 0.9281], ["Si", 0.5216, 0.8733, 0.7844], ["O", 0.9593, 0.2648, 0.9189], ["Sr", 0.4456, 0.0336, 0.6134], ["O", 0.6811, 0.2544, 0.5135], ["O", 0.899, 0.3346, 0.6229], ["O", 0.8357, 0.5865, 0.5383], ["O", 0.4524, 0.5664, 0.6479], ["Si", 0.1363, 0.471, 0.9432], ["O", 0.9054, 0.7886, 0.5098], ["O", 0.9173, 0.6414, 0.892], ["O", 0.2282, 0.0101, 0.4676], ["O", 0.2952, 0.8802, 0.6925], ["O", 0.4226, 0.5011, 0.7956], ["O", 0.2938, 0.4383, 0.6235], ["Sr", 0.8375, 0.1028, 0.531], ["O", 0.4941, 0.9219, 0.6896], ["Sr", 0.1692, 0.5668, 0.6027], ["Sr", 0.6793, 0.8548, 0.6924], ["O", 0.7035, 0.432, 0.5524], ["O", 0.7557, 0.2786, 0.8005], ["O", 0.5263, 0.1922, 0.687], ["N", 0.2569, 0.1574, 0.9485], ["Si", 0.2021, 0.008, 0.6164], ["O", 0.3107, 0.7716, 0.9042], ["Sr", 0.2752, 0.2875, 0.5781], ["Si", 0.1804, 0.1794, 0.6703], ["O", 0.2795, 0.1562, 0.7681], ["O", 0.2898, 0.9177, 0.625], ["Sr", 0.4669, 0.7093, 0.5], ["Si", 0.3645, 0.4737, 0.6577], ["O", 0.1985, 0.5448, 0.914], ["N", 0.3613, 0.8279, 0.9754], ["Sr", 0.613, 0.7624, 0.5898], ["Sr", 0.492, 0.7862, 0.8695], ["Si", 0.9057, 0.6891, 0.7152], ["N", 0.8866, 0.3237, 0.5268], ["Si", 0.6475, 0.2506, 0.7777], ["N", 0.7965, 0.3971, 0.9067], ["Si", 0.7492, 0.9125, 0.8592], ["Sr", 0.5416, 0.3204, 0.9082], ["Si", 0.591, 0.0715, 0.8307], ["N", 0.2211, 0.7096, 0.6555], ["O", 0.5761, 0.6987, 0.9532], ["Si", 0.5684, 0.5981, 0.9246], ["Si", 0.8824, 0.6373, 0.576], ["O", 0.8877, 0.3598, 0.9803], ["O", 0.1407, 0.8533, 0.768], ["Si", 0.2544, 0.93, 0.5042], ["O", 0.5425, 0.1855, 0.956], ["Sr", 0.336, 0.4843, 0.8714], ["O", 0.2276, 0.9406, 0.9307], ["Sr", 0.7997, 0.4538, 0.8337], ["Si", 0.8062, 0.2448, 0.6253], ["Sr", 0.3189, 0.3363, 0.7937], ["O", 0.0084, 0.7734, 0.7234], ["N", 0.7089, 0.2778, 0.6552], ["Si", 0.4757, 0.6879, 0.6625], ["O", 0.531, 0.9574, 0.8215], ["Si", 0.9446, 0.6011, 0.9347], ["Si", 0.7379, 0.5059, 0.9238], ["O", 0.2018, 0.5714, 0.5368], ["O", 0.1774, 0.3492, 0.9415], ["N", 0.2904, 0.4082, 0.4961], ["N", 0.1773, 0.3815, 0.84], ["O", 0.1976, 0.0524, 0.868], ["Sr", 0.0611, 0.9753, 0.7217], ["N", 0.8891, 0.8925, 0.9639], ["O", 0.3546, 0.9826, 0.5267], ["Sr", 0.0839, 0.553, 0.8592], ["O", 0.5976, 0.7149, 0.6568], ["Si", 0.9112, 0.373, 0.9333], ["Sr", 0.0951, 0.7212, 0.519], ["Si", 0.1358, 0.9621, 0.8934], ["N", 0.0666, 0.3863, 0.5786], ["Sr", 0.9556, 0.7763, 0.8438], ["O", 0.027, 0.0965, 0.4723], ["O", 0.8574, 0.9571, 0.4654], ["O", 0.0034, 0.6727, 0.578], ["O", 0.2396, 0.6578, 0.8462], ["Si", 0.1872, 0.4939, 0.5014], ["Si", 0.27, 0.6579, 0.6973], ["Si", 0.1038, 0.7396, 0.7539], ["N", 0.1197, 0.3104, 0.7673], ["N", 0.9316, 0.9398, 0.5644], ["O", 0.5287, 0.1012, 0.5291], ["O", 0.6152, 0.4845, 0.9427], ["Si", 0.0742, 0.3553, 0.8115], ["O", 0.5149, 0.9246, 0.4852], ["O", 0.8542, 0.5566, 0.6098], ["O", 0.2911, 0.5267, 0.691], ["Si", 0.8111, 0.8521, 0.4844], ["N", 0.6125, 0.1278, 0.461], ["O", 0.7129, 0.5177, 0.4848], ["Si", 0.6591, 0.2054, 0.6889], ["Si", 0.9545, 0.5766, 0.7829], ["O", 0.0722, 0.4236, 0.5049], ["O", 0.1668, 0.5183, 0.9838], ["N", 0.0227, 0.0159, 0.9095], ["O", 0.6384, 0.5176, 0.8056], ["N", 0.017, 0.6913, 0.9566], ["Si", 0.4237, 0.2459, 0.6623], ["N", 0.4056, 0.7126, 0.7037], ["O", 0.8014, 0.7518, 0.729], ["O", 0.5789, 0.6569, 0.4483], ["Sr", 0.4389, 0.0874, 0.7367], ["Si", 0.7135, 0.5452, 0.5289], ["Si", 0.2928, 0.2844, 0.9463], ["Sr", 0.9754, 0.8285, 0.6334], ["Sr", 0.1213, 0.2268, 0.8875], ["O", 0.7817, 0.852, 0.8216], ["O", 0.659, 0.8701, 0.8868], ["Sr", 0.3502, 0.6836, 0.7869], ["O", 0.6799, 0.6013, 0.8972], ["N", 0.0292, 0.4785, 0.6501], ["O", 0.1174, 0.9263, 0.596], ["O", 0.6291, 0.6324, 0.5427], ["Si", 0.3418, 0.8723, 0.9324], ["O", 0.1298, 0.1723, 0.7123], ["O", 0.5269, 0.7572, 0.8033], ["O", 0.416, 0.7726, 0.6331], ["N", 0.409, 0.8923, 0.7592], ["Si", 0.5665, 0.1977, 0.4994], ["Sr", 0.7632, 0.9977, 0.7718], ["O", 0.3489, 0.2971, 0.9046], ["N", 0.8173, 0.572, 0.9539], ["Si", 0.8391, 0.0588, 0.6791], ["O", 0.0314, 0.111, 0.5823], ["N", 0.2674, 0.8015, 0.4951], ["Si", 0.9301, 0.5619, 0.6472], ["N", 0.1969, 0.659, 0.736], ["N", 0.1206, 0.0604, 0.6508], ["O", 0.4668, 0.5973, 0.9001], ["Sr", 0.9171, 0.2459, 0.7616], ["Si", 0.0231, 0.3648, 0.6233], ["Si", 0.0009, 0.3747, 0.5388], ["Sr", 0.2113, 0.6908, 0.9601], ["N", 0.3733, 0.3442, 0.9785], ["N", 0.0039, 0.4751, 0.9305], ["O", 0.4347, 0.3731, 0.6721], ["O", 0.8616, 0.6232, 0.8098], ["O", 0.5079, 0.3924, 0.8484], ["Si", 0.1413, 0.0832, 0.4917], ["O", 0.7542, 0.8911, 0.5256], ["O", 0.3304, 0.8359, 0.8358], ["O", 0.4805, 0.5081, 0.4938], ["Si", 0.3006, 0.814, 0.6515], ["N", 0.1454, 0.5835, 0.465], ["Sr", 0.5768, 0.366, 0.6033], ["O", 0.0803, 0.0922, 0.7745], ["Si", 0.4089, 0.8546, 0.7138], ["O", 0.7087, 0.0808, 0.685], ["O", 0.4378, 0.9366, 0.9133], ["N", 0.7548, 0.2323, 0.5814], ["N", 0.9067, 0.6727, 0.6677], ["O", 0.522, 0.9112, 0.5613], ["N", 0.6002, 0.1295, 0.7888], ["Si", 0.4221, 0.4027, 0.5119], ["O", 0.988, 0.2652, 0.8294], ["O", 0.0472, 0.6754, 0.7898], ["Sr", 0.3629, 0.1023, 0.8939], ["Si", 0.156, 0.1846, 0.7583], ["Si", 0.8584, 0.8453, 0.5488], ["O", 0.5479, 0.1262, 0.8685], ["N", 0.1335, 0.9844, 0.5258], ["O", 0.8533, 0.9358, 0.6688], ["Si", 0.7634, 0.316, 0.545], ["Sr", 0.1027, 0.475, 0.721], ["O", 0.1957, 0.1922, 0.5031], ["O", 0.454, 0.2271, 0.6189], ["N", 0.4676, 0.2857, 0.4913], ["Si", 0.2449, 0.7774, 0.8625], ["O", 0.8071, 0.0565, 0.9323], ["N", 0.9919, 0.4605, 0.801], ["Sr", 0.2308, 0.9746, 0.8054], ["Sr", 0.7017, 0.6924, 0.7835], ["N", 0.8899, 0.1367, 0.6427], ["O", 0.8562, 0.906, 0.886], ["Si", 0.9069, 0.9728, 0.9244], ["Si", 0.0214, 0.1396, 0.6284], ["O", 0.6859, 0.2397, 0.7326], ["Si", 0.5343, 0.4463, 0.8083], ["O", 0.5534, 0.34, 0.7795]]}, "structure_after_r2scan": {"lattice_angstrom": [[12.697, 0.0, 0.0], [0.0, 12.697, 0.0], [0.0, 0.0, 35.744]], "sites_fractional": [["Ga", 0.9754, 0.9998, 0.4398], ["In", 0.3078, 0.2495, 0.47], ["Ga", 0.0536, 0.5122, 0.435], ["In", 0.2344, 0.7152, 0.4477], ["Ga", 0.5333, 0.005, 0.4408], ["In", 0.71, 0.217, 0.4342], ["Ga", 0.5893, 0.5046, 0.4612], ["In", 0.7213, 0.7255, 0.4398], ["Sb", 0.1357, 0.3477, 0.4026], ["Sb", 0.3777, 0.123, 0.4067], ["Sb", 0.1077, 0.8649, 0.4036], ["Sb", 0.3851, 0.6235, 0.3997], ["Sb", 0.6062, 0.3842, 0.4003], ["Sb", 0.8822, 0.1353, 0.3952], ["Sb", 0.6192, 0.8714, 0.3932], ["Sb", 0.8885, 0.6188, 0.4022], ["Ga", 0.0079, 0.2588, 0.3539], ["In", 0.246, 0.9975, 0.3595], ["Ga", 0.997, 0.7474, 0.3561], ["In", 0.2485, 0.4948, 0.3577], ["Ga", 0.488, 0.2438, 0.3579], ["In", 0.7521, 0.0017, 0.3535], ["Ga", 0.4934, 0.747, 0.3543], ["In", 0.7524, 0.4983, 0.3565], ["Sb", 0.1164, 0.125, 0.3108], ["Sb", 0.3836, 0.375, 0.3108], ["Sb", 0.1164, 0.625, 0.3108], ["Sb", 0.3836, 0.875, 0.3108], ["Sb", 0.6164, 0.125, 0.3108], ["Sb", 0.8836, 0.375, 0.3108], ["Sb", 0.6164, 0.625, 0.3108], ["Sb", 0.8836, 0.875, 0.3108], ["Ga", 0.0, 0.0, 0.2664], ["In", 0.25, 0.25, 0.2664], ["Ga", 0.0, 0.5, 0.2664], ["In", 0.25, 0.75, 0.2664], ["Ga", 0.5, 0.0, 0.2664], ["In", 0.75, 0.25, 0.2664], ["Ga", 0.5, 0.5, 0.2664], ["In", 0.75, 0.75, 0.2664], ["Sb", 0.1164, 0.375, 0.222], ["Sb", 0.3836, 0.125, 0.222], ["Sb", 0.1164, 0.875, 0.222], ["Sb", 0.3836, 0.625, 0.222], ["Sb", 0.6164, 0.375, 0.222], ["Sb", 0.8836, 0.125, 0.222], ["Sb", 0.6164, 0.875, 0.222], ["Sb", 0.8836, 0.625, 0.222], ["Ga", 0.0, 0.25, 0.1776], ["In", 0.25, 0.0, 0.1776], ["Ga", 0.0, 0.75, 0.1776], ["In", 0.25, 0.5, 0.1776], ["Ga", 0.5, 0.25, 0.1776], ["In", 0.75, 0.0, 0.1776], ["Ga", 0.5, 0.75, 0.1776], ["In", 0.75, 0.5, 0.1776], ["Sb", 0.1164, 0.125, 0.1332], ["Sb", 0.3836, 0.375, 0.1332], ["Sb", 0.1164, 0.625, 0.1332], ["Sb", 0.3836, 0.875, 0.1332], ["Sb", 0.6164, 0.125, 0.1332], ["Sb", 0.8836, 0.375, 0.1332], ["Sb", 0.6164, 0.625, 0.1332], ["Sb", 0.8836, 0.875, 0.1332], ["Ga", 0.0083, 0.9942, 0.0881], ["In", 0.2641, 0.2306, 0.0909], ["Ga", 0.9987, 0.5041, 0.0919], ["In", 0.2499, 0.7513, 0.0842], ["Ga", 0.5079, 0.9927, 0.0872], ["In", 0.7418, 0.2567, 0.0885], ["Ga", 0.5101, 0.4952, 0.0883], ["In", 0.749, 0.7486, 0.0867], ["Sb", 0.1208, 0.3681, 0.055], ["Sb", 0.3875, 0.1073, 0.0438], ["Sb", 0.1212, 0.8886, 0.0359], ["Sb", 0.3985, 0.6224, 0.0441], ["Sb", 0.6202, 0.3766, 0.039], ["Sb", 0.8855, 0.1258, 0.0476], ["Sb", 0.6239, 0.878, 0.0357], ["Sb", 0.9088, 0.6436, 0.0478], ["Ga", 0.9772, 0.2809, 0.0124], ["In", 0.2358, 0.0335, 0.9874], ["Ga", 0.9848, 0.7901, 0.9881], ["In", 0.2943, 0.4461, 0.0146], ["Ga", 0.481, 0.2435, 0.9983], ["In", 0.7966, 0.9911, 0.9961], ["Ga", 0.4831, 0.7614, 0.9929], ["In", 0.7947, 0.4942, 0.0092], ["Sr", 0.8448, 0.1863, 0.8722], ["N", 0.3073, 0.1794, 0.6778], ["O", 0.8863, 0.077, 0.7249], ["Si", 0.0532, 0.9747, 0.5674], ["O", 0.6265, 0.8718, 0.7614], ["N", 0.9335, 0.5566, 0.7386], ["O", 0.4354, 0.3881, 0.5592], ["Sr", 0.7673, 0.7523, 0.9306], ["N", 0.087, 0.2409, 0.6439], ["N", 0.1302, 0.8352, 0.8719], ["O", 0.815, 0.7415, 0.5808], ["O", 0.2594, 0.087, 0.5965], ["O", 0.719, 0.0285, 0.8454], ["Si", 0.4846, 0.9594, 0.5232], ["Sr", 0.6018, 0.0233, 0.9292], ["Si", 0.5206, 0.8615, 0.7872], ["O", 0.9512, 0.2555, 0.9209], ["Sr", 0.44, 0.0308, 0.6021], ["O", 0.683, 0.2372, 0.5147], ["O", 0.896, 0.3191, 0.6244], ["O", 0.8391, 0.569, 0.5397], ["O", 0.4488, 0.5537, 0.6489], ["Si", 0.1346, 0.4594, 0.9442], ["O", 0.9058, 0.7772, 0.5114], ["O", 0.9181, 0.6395, 0.8948], ["O", 0.2309, 0.9994, 0.4717], ["O", 0.3015, 0.8704, 0.6951], ["O", 0.4171, 0.4864, 0.8034], ["O", 0.2887, 0.4249, 0.6256], ["Sr", 0.8494, 0.0899, 0.5313], ["O", 0.5025, 0.9009, 0.6941], ["Sr", 0.1666, 0.557, 0.6061], ["Sr", 0.6832, 0.8366, 0.6945], ["O", 0.7062, 0.4142, 0.5546], ["O", 0.7477, 0.2696, 0.8031], ["O", 0.5233, 0.1805, 0.6889], ["N", 0.2613, 0.1484, 0.9494], ["Si", 0.2023, 0.9974, 0.6197], ["O", 0.3107, 0.7642, 0.9067], ["Sr", 0.2705, 0.2809, 0.5787], ["Si", 0.177, 0.1674, 0.6731], ["O", 0.2756, 0.1442, 0.7708], ["O", 0.2954, 0.912, 0.6278], ["Sr", 0.4702, 0.6998, 0.503], ["Si", 0.3619, 0.4611, 0.6591], ["O", 0.1981, 0.5317, 0.9151], ["N", 0.3595, 0.8242, 0.978], ["Sr", 0.6113, 0.7431, 0.5917], ["Sr", 0.4912, 0.7801, 0.8721], ["Si", 0.905, 0.6727, 0.7175], ["N", 0.8881, 0.306, 0.529], ["Si", 0.6403, 0.2408, 0.7795], ["N", 0.7909, 0.3919, 0.9095], ["Si", 0.7509, 0.9069, 0.8601], ["Sr", 0.5507, 0.3145, 0.9117], ["Si", 0.5891, 0.0619, 0.832], ["N", 0.2208, 0.7031, 0.6586], ["O", 0.5765, 0.6974, 0.9553], ["Si", 0.5661, 0.594, 0.9279], ["Si", 0.8795, 0.6234, 0.5778], ["O", 0.8848, 0.3547, 0.9822], ["O", 0.1338, 0.8373, 0.772], ["Si", 0.2542, 0.9179, 0.5081], ["O", 0.5472, 0.1788, 0.9595], ["Sr", 0.3395, 0.4729, 0.873], ["O", 0.2233, 0.9306, 0.9334], ["Sr", 0.7847, 0.4482, 0.8357], ["Si", 0.8037, 0.2284, 0.6269], ["Sr", 0.3108, 0.3283, 0.7914], ["O", 0.0091, 0.7555, 0.7253], ["N", 0.7069, 0.263, 0.6568], ["Si", 0.475, 0.6738, 0.6644], ["O", 0.5298, 0.9471, 0.8241], ["Si", 0.945, 0.5937, 0.9366], ["Si", 0.7357, 0.5022, 0.9265], ["O", 0.199, 0.558, 0.5402], ["O", 0.1763, 0.3374, 0.9435], ["N", 0.2906, 0.3965, 0.4994], ["N", 0.1745, 0.3674, 0.8418], ["O", 0.1975, 0.0406, 0.87], ["Sr", 0.0511, 0.9609, 0.7249], ["N", 0.8898, 0.8844, 0.9651], ["O", 0.3561, 0.969, 0.5308], ["Sr", 0.0828, 0.5408, 0.8604], ["O", 0.5975, 0.697, 0.6586], ["Si", 0.9067, 0.3659, 0.9347], ["Sr", 0.093, 0.7082, 0.5224], ["Si", 0.1348, 0.952, 0.8957], ["N", 0.0651, 0.3729, 0.5807], ["Sr", 0.9578, 0.768, 0.8434], ["O", 0.0295, 0.0878, 0.4763], ["O", 0.8635, 0.95, 0.4688], ["O", 0.0001, 0.6598, 0.5817], ["O", 0.2383, 0.6474, 0.8493], ["Si", 0.1869, 0.4825, 0.5041], ["Si", 0.27, 0.6467, 0.6994], ["Si", 0.103, 0.723, 0.7564], ["N", 0.1127, 0.295, 0.7695], ["N", 0.9339, 0.9211, 0.5689], ["O", 0.5296, 0.0811, 0.5303], ["O", 0.6147, 0.483, 0.9471], ["Si", 0.0691, 0.3395, 0.8139], ["O", 0.5036, 0.9141, 0.4815], ["O", 0.8484, 0.5441, 0.6117], ["O", 0.2888, 0.5146, 0.6925], ["Si", 0.8127, 0.8443, 0.4861], ["N", 0.6103, 0.1158, 0.4623], ["O", 0.7147, 0.4977, 0.4868], ["Si", 0.6559, 0.1933, 0.6909], ["Si", 0.9519, 0.5604, 0.7851], ["O", 0.0723, 0.4114, 0.5067], ["O", 0.1649, 0.5072, 0.9849], ["N", 0.0247, 0.0101, 0.9128], ["O", 0.6344, 0.5124, 0.802], ["N", 0.0214, 0.677, 0.9606], ["Si", 0.4207, 0.2329, 0.6639], ["N", 0.406, 0.6969, 0.7061], ["O", 0.8031, 0.7368, 0.7322], ["O", 0.5832, 0.6475, 0.4515], ["Sr", 0.4302, 0.0711, 0.7359], ["Si", 0.7169, 0.5266, 0.5307], ["Si", 0.2946, 0.2764, 0.948], ["Sr", 0.9787, 0.8146, 0.6376], ["Sr", 0.1134, 0.2106, 0.8905], ["O", 0.7855, 0.8462, 0.8228], ["O", 0.6605, 0.8641, 0.8877], ["Sr", 0.3495, 0.6723, 0.79], ["O", 0.6759, 0.596, 0.8995], ["N", 0.0242, 0.4648, 0.652], ["O", 0.1206, 0.912, 0.5996], ["O", 0.633, 0.6135, 0.5449], ["Si", 0.3393, 0.8665, 0.9343], ["O", 0.1269, 0.155, 0.7151], ["O", 0.5257, 0.7465, 0.8071], ["O", 0.4165, 0.7602, 0.6355], ["N", 0.4076, 0.877, 0.7621], ["Si", 0.5666, 0.1824, 0.5016], ["Sr", 0.758, 0.9931, 0.7724], ["O", 0.3555, 0.2932, 0.9075], ["N", 0.8173, 0.5683, 0.9558], ["Si", 0.8392, 0.0496, 0.6831], ["O", 0.0286, 0.0955, 0.5852], ["N", 0.267, 0.7892, 0.4996], ["Si", 0.9251, 0.5487, 0.6488], ["N", 0.1983, 0.6446, 0.7388], ["N", 0.1192, 0.0477, 0.6537], ["O", 0.4609, 0.5908, 0.9054], ["Sr", 0.9078, 0.2466, 0.7628], ["Si", 0.0197, 0.351, 0.6251], ["Si", 0.0011, 0.3611, 0.5404], ["Sr", 0.2152, 0.6783, 0.9608], ["N", 0.3709, 0.3346, 0.982], ["N", 0.0018, 0.4661, 0.932], ["O", 0.4335, 0.361, 0.6732], ["O", 0.8605, 0.6111, 0.8119], ["O", 0.536, 0.3951, 0.8537], ["Si", 0.1436, 0.0718, 0.4957], ["O", 0.7578, 0.8844, 0.5274], ["O", 0.3285, 0.8254, 0.8383], ["O", 0.4808, 0.4957, 0.4951], ["Si", 0.3033, 0.8061, 0.6539], ["N", 0.1466, 0.5742, 0.4683], ["Sr", 0.5768, 0.3537, 0.6056], ["O", 0.08, 0.0741, 0.7778], ["Si", 0.4126, 0.8378, 0.7169], ["O", 0.7085, 0.0693, 0.6891], ["O", 0.4338, 0.9327, 0.9152], ["N", 0.7532, 0.2129, 0.583], ["N", 0.9028, 0.6591, 0.6699], ["O", 0.5249, 0.8816, 0.556], ["N", 0.5946, 0.1188, 0.7899], ["Si", 0.4234, 0.3918, 0.5146], ["O", 0.9856, 0.2488, 0.8319], ["O", 0.0476, 0.656, 0.7921], ["Sr", 0.3629, 0.0994, 0.8927], ["Si", 0.1506, 0.1688, 0.7609], ["Si", 0.8586, 0.8318, 0.5508], ["O", 0.5489, 0.118, 0.87], ["N", 0.1342, 0.9723, 0.5294], ["O", 0.8606, 0.9254, 0.6758], ["Si", 0.7643, 0.2976, 0.547], ["Sr", 0.1, 0.4608, 0.7214], ["O", 0.1984, 0.1805, 0.5076], ["O", 0.4496, 0.2146, 0.6203], ["N", 0.4668, 0.2711, 0.4959], ["Si", 0.2433, 0.7673, 0.8651], ["O", 0.8059, 0.0485, 0.9347], ["N", 0.9849, 0.4438, 0.8045], ["Sr", 0.2288, 0.9618, 0.807], ["Sr", 0.7013, 0.6864, 0.7861], ["N", 0.8876, 0.1222, 0.6454], ["O", 0.8579, 0.9025, 0.887], ["Si", 0.9074, 0.9667, 0.9258], ["Si", 0.019, 0.1256, 0.6312], ["O", 0.6797, 0.2329, 0.7346], ["Si", 0.5355, 0.4381, 0.811], ["O", 0.5447, 0.3288, 0.7833]]}, "definitions": "The barrier for holes is the channel's valence edge less the insulator's, and that for electrons is the insulator's conduction edge less the channel's. By our own rule, the glass's valence edge passes over one filled level for every 20 anions, which in oxides usually puts it 0.2 to 0.7 eV under the highest, and with nitrogen can put it further. Its conduction edge passes over up to as many empty levels that are spread over fewer than ten atoms.", "notes_on_the_results": {"caveats": ["The channel has next to no gap in this calculation, and any that the real one has would lower the barrier for electrons."]}, "run_times": ["r²SCAN and HSE06 on the channel's crystal in our DFT code (8 atoms): 296 s on 16 vCPUs (Intel Xeon).", "melt, quench and vibrations of the glass with PET-MAD, 6 runs (115 atoms): 3,086 to 3,284 s each on 4 vCPUs (AMD EPYC).", "r²SCAN relaxation of the glass in our DFT code, 6 runs (115 atoms): 226 to 850 s each on 16 vCPUs (AMD EPYC, Intel Xeon).", "levels of the glass in our DFT code, once with HSE06 and twice with dielectric-dependent PBE0, 6 runs (115 atoms): 249 to 459 s each on 16 vCPUs (AMD EPYC, Intel Xeon).", "melt and quench of the insulator on the channel with PET-MAD, 10 runs (285 atoms): 802 to 4,012 s each on 16 vCPUs (AMD EPYC, Intel Xeon).", "r²SCAN relaxation of the stack in our DFT code, 10 runs (285 atoms): 461 to 1,709 s each on 16 vCPUs (AMD EPYC, Intel Xeon)."]}